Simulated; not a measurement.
{"formula": "YMgSi2", "space_group": "Pnma", "property": "Bader charges", "method": {"name": "r²SCAN, with Bader's analysis of the density", "program": "our DFT code", "known_error": "In our tests on over 100 crystals, our DFT code's and VASP's mean charges of an element differed by 0.01 e in the median, and by about 0.3 e at most, in perchlorates, where our DFT code's match a calculation with all the electrons."}, "notes": ["Sites are numbered by element in the order of the structure's list, and are given only where an element's atoms differ by 0.05 e or more.", "A Bader charge is not an oxidation state: in a salt it's usually smaller, and in an alloy it also counts how the atoms share the space.", "Our own script averages the atoms' charges, and gives any maximum of the density on a bond between two like atoms of a non-metal or metalloid to those atoms.", "Electrons between the atoms, as in an electride, count as an atom's unless the density has a maximum there."], "caution": "The crystal's structure or ground state is in some doubt; see the notes after the results.", "structure": {"cell": {"a": 7.962, "b": 3.751, "c": 10.596}, "sites": [["Y", "4c", 0.1281, 0.25, 0.145], ["Mg", "4c", 0.4969, 0.25, 0.8906], ["Si", "4c", 0.165, 0.25, 0.8188], ["Si", "4c", 0.2508, 0.25, 0.4434]], "relaxed_in": "r²SCAN", "starting_structure": "a calculated one from the Alexandria database"}, "values": {"mean_charges_e": {"Y": 1.57, "Mg": 1.54, "Si": -1.55}, "charges_of_unlike_sites_e": {"Si1": -1.43, "Si2": -1.68}, "mean_basin_volumes_Å3": {"Y": 16.8, "Mg": 6.5, "Si": 27.9}}, "ground_state": {"method": "r²SCAN", "program": "our DFT code", "energy_above_hull_meV_per_atom": 80, "magnetic_order": "none"}, "notes_on_the_results": {"notes": ["The remaining notes are on the crystal's structure and ground state.", "Another structure of this formula, one built by analogy with a form of CeMgSi₂, in space group I4_1/amd, lies 40 meV per atom below the crystal."]}, "run_times": {"this_property": ["Our DFT code, r²SCAN single point with Bader charges (16 atoms, 300 k-points): 17 s on 16 vCPUs (Intel Xeon)."]}}